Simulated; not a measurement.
{"material": "amorphous Si₉₃Ba₇ oxynitride with 77% N", "nominal_atomic_percent": {"Ba": 2.92, "N": 44.83, "O": 13.39, "Si": 38.86}, "how_its_cells_were_made": "The learned potential PET-MAD-S 1.6 cooled 6 melts of about 100 atoms (starting temperature 3700 to 4400 K) at 82 to 96 K/ps, with its pressure corrected to DFT's, to 45% of their starting temperature, and then to 300 K in a few ps. VASP, in r²SCAN+rVV10 without spin, then relaxed each glass's atoms and volume at 0 K. Springs kept the hot anions from pairing. So fast a quench leaves more disorder than a real glass has, and the composition may really crystallise or unmix.", "cell": "Number 3 of 6. One cell's values scatter about the glass's.", "atoms_in_the_cell": {"Ba": 3, "N": 46, "O": 14, "Si": 40}, "structure": {"method": "A learned potential's quench, last relaxed in r²SCAN+rVV10 by our DFT code.", "cubic_cell_side_angstrom": 10.795, "positions_angstrom": {"Ba": [[7.43, 0.8, 5.5], [4.99, 1.26, 1.95], [10.11, 8.33, 5.55]], "N": [[2.82, 2.46, 5.62], [3.65, 9.79, 6.81], [6.98, 4.55, 3.8], [3.14, 7.04, 6.65], [3.63, 5.36, 0.0], [10.05, 10.38, 3.51], [3.82, 7.41, 1.83], [1.8, 10.75, 4.8], [6.72, 1.39, 9.85], [10.49, 3.3, 0.32], [1.25, 1.06, 7.6], [4.39, 4.71, 5.54], [6.89, 3.23, 1.28], [9.36, 4.04, 5.35], [5.25, 2.38, 7.01], [7.02, 4.43, 6.73], [3.73, 8.67, 4.35], [0.12, 2.23, 5.45], [1.64, 7.46, 0.22], [8.3, 8.51, 1.64], [0.04, 9.61, 10.72], [8.1, 3.76, 9.49], [9.35, 10.48, 7.19], [5.64, 7.69, 6.53], [0.03, 3.72, 2.94], [9.53, 1.43, 9.25], [4.31, 8.19, 8.66], [6.45, 6.12, 1.29], [1.08, 5.33, 1.45], [4.64, 5.14, 8.12], [6.5, 10.23, 7.65], [1.32, 8.67, 8.3], [5.22, 3.19, 9.73], [1.38, 4.6, 6.56], [4.68, 0.45, 4.74], [1.06, 0.81, 1.9], [8.21, 9.82, 9.8], [5.38, 6.82, 4.17], [2.6, 9.71, 0.19], [8.95, 0.43, 0.93], [10.61, 3.59, 8.17], [8.83, 5.44, 1.67], [1.54, 1.38, 10.34], [2.63, 3.38, 8.85], [7.36, 8.95, 4.56], [8.16, 6.56, 5.35]], "O": [[5.74, 9.11, 2.39], [1.66, 9.09, 2.63], [5.1, 2.84, 4.13], [8.91, 2.04, 3.39], [8.42, 8.17, 7.8], [6.95, 6.18, 8.87], [7.43, 0.12, 2.89], [9.15, 5.75, 8.06], [8.81, 7.18, 10.38], [1.31, 5.55, 9.37], [4.55, 4.81, 2.5], [2.32, 4.71, 4.01], [2.32, 3.07, 1.72], [3.89, 0.98, 8.92]], "Si": [[4.0, 4.31, 9.48], [8.39, 6.97, 8.83], [7.27, 4.66, 2.06], [2.49, 8.41, 1.34], [3.47, 10.16, 5.13], [0.91, 10.48, 3.25], [5.34, 4.13, 6.89], [6.83, 7.49, 5.15], [4.68, 5.97, 1.3], [10.65, 3.69, 6.44], [1.63, 4.25, 2.64], [6.78, 3.06, 10.44], [8.23, 0.68, 10.18], [4.57, 6.78, 7.73], [4.45, 1.95, 5.4], [7.31, 9.26, 2.93], [7.75, 4.85, 8.22], [9.02, 0.58, 2.62], [1.34, 8.72, 9.95], [9.71, 3.09, 9.55], [1.35, 4.36, 8.28], [10.0, 2.94, 4.18], [8.07, 9.74, 8.11], [10.29, 4.58, 1.51], [4.23, 7.42, 5.4], [7.91, 4.95, 5.24], [1.52, 1.33, 5.83], [9.18, 9.53, 0.42], [5.25, 4.54, 3.98], [8.04, 6.89, 1.05], [4.73, 8.06, 3.11], [1.93, 5.85, 0.06], [5.19, 9.23, 7.5], [2.38, 1.66, 8.89], [1.06, 2.27, 0.93], [2.7, 4.18, 5.52], [5.34, 1.74, 8.72], [2.82, 8.5, 7.65], [1.28, 10.73, 0.44], [10.41, 0.63, 8.04]]}}, "density": {"method": "The volume that VASP's r²SCAN+rVV10 gave after the learned potential's quench.", "known_error": "It was 4% from the measured density (root mean square) in 45 oxide glasses and dense films.", "g_per_cm3": 3.17}, "thermal_conductivity": {"method": "Calculated by the harmonic theory of Allen and Feldman, in r²SCAN+rVV10 without spin, by our plane-wave PAW DFT code. That relaxed the cell's atoms again at its volume, to 0.003 eV/Å, and found its force constants by perturbation theory, at 500 eV and Γ. They were interpolated to 4×4×4 wavevectors, with the long-ranged forces of the Born charges. A mode's diffusivity sums its couplings to the others by the heat flux, and we gave that sum's delta function a Gaussian's standard deviation of 1.7 meV, which is four spacings of the lower half of the modes. The modes have Bose–Einstein statistics, and the structure is frozen at every temperature. Anharmonicity, the long free paths of sound waves, any electrons' heat and a film's interfaces are left out.", "known_error": "It usually reads low, and it failed its check on films. For about 55 bulk oxide glasses at room temperature, it gave a median 0.8 of the measured value, and 0.65 to 1.1 for eight in ten. About a quarter of those were measured as diffusivities, which we multiplied by our own heat capacities. For 19 oxide and nitride films the median was 0.8 too, but that range was 0.5 to 1.6, and it predicted the changes between one laboratory's films no better than assuming none. In–Zn and In–Ga–Zn oxides read 0.45 to 0.75, and no oxide of Hf or Zr could be checked. Other temperatures are nearly unchecked, and the cold values can be much lower still, as Si₃N₄'s was at 100 K.", "at_300_k_w_per_m_k": 1.08, "along_x_y_and_z_at_300_k_w_per_m_k": [1.05, 1.05, 1.16], "by_temperature_w_per_m_k": {"100 K": 0.394, "150 K": 0.637, "200 K": 0.828, "250 K": 0.974, "300 K": 1.08, "400 K": 1.24, "500 K": 1.33, "600 K": 1.39}}, "dielectric_response": {"method": "Perturbation theory in r²SCAN+rVV10 by our DFT code, on a shifted 2×2×2 mesh, with the ions' part from the harmonic modes at Γ. One soft mode can dominate that part in a cell.", "known_error": "These weren't themselves checked against measurements. In 356 oxide cells both constants were a median 2% above those of a method in VASP, whose static constant erred by about 25% against measured oxides. That one was 1.6 to 1.8 times too high for five of nine films with much La or Zr, and only 0.4 to 0.6 of the four highest measured constants, those of Nb₂O₅, SrTa₂O₆, LaLuO₃ and a bismuth borate.", "electronic_dielectric_constant": 3.65, "static_dielectric_constant": 8.68, "mean_born_charges_e": {"Ba": 2.73, "N": -2.34, "O": -1.94, "Si": 3.16}}, "run_times": ["r²SCAN+rVV10 relaxation, perturbation theory with a field and Allen–Feldman sums in our DFT code (103 atoms): 411 s on 16 vCPUs (AMD EPYC)."]}